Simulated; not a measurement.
{"formula": "Cs2NpSnTe4", "space_group": "P2/m", "property": "refractive index and optical absorption", "method": {"name": "r²SCAN+rVV10 by independent particles, moved to HSE06's gap, without excitons, local fields, phonons or spin–orbit coupling", "program": "dft", "known_error": "We have no test on magnets, and in our tests on 54 other crystals with direct gaps over 1.2 eV, it missed the refractive index measured below the gap by 3% on average."}, "notes": ["In a magnet one shift for all transitions is crude, and those within an ion's own shell, which colour many such crystals, are missing. With Np, spin–orbit coupling could lower the edge by anything from almost nothing to about 1.2 eV, and no value from this spectrum is corrected for that. If p, d or f levels of Np and Te form a band edge, spin–orbit coupling mixes them, which can brighten a weak or forbidden transition, though not one that parity forbids, and can shrink the spread between polarisations. r²SCAN+rVV10 misplaces the f levels of Np, so the transitions from or to them are unreliable.", "Spin–orbit coupling, which is left out, splits a partly filled f shell, and may change the gap and this spectrum markedly.", "The onsets share the error of HSE06's gap. We have no test on such magnets, and in our tests on four magnetic dioxides of actinides HSE06 missed the measured gap by 0.3 eV on average.", "The remaining notes are on the crystal's structure and ground state.", "A partly filled 5f shell has several states in r²SCAN, and a calculation can end in one that is up to 0.1 eV per atom above the lowest, with another gap and another ranking of the magnetic orders.", "The ground state's moments on neptunium are the spins alone, without the orbital moments that spin–orbit coupling brings. The real moments on neptunium, and their order, may be quite different, or they may vanish.", "r²SCAN+rVV10 can choose the wrong magnetic order, or give one to a crystal that really has none."], "caution": "Some of these results are doubtful; see the notes after them.", "structure": {"cell": {"a": 8.035, "b": 4.588, "c": 9.091, "beta": 106.37}, "sites": [["Cs", "1a", 0, 0, 0], ["Cs", "1e", 0.5, 0.5, 0], ["Np", "1f", 0, 0.5, 0.5], ["Sn", "1g", 0.5, 0, 0.5], ["Te", "2m", 0.2227, 0, 0.6887], ["Te", "2n", 0.258, 0.5, 0.3115]], "relaxed_in": "r²SCAN+rVV10", "starting_structure": "a calculated one from the Alexandria database"}, "values": {"refractive_index_at_long_wavelengths": 3.22, "electronic_permittivity": 10.4, "refractive_index_at_589_nm": 3.29, "refractive_index_at_589_nm_by_polarisation": {"nearly perpendicular to the ab plane": 2.9, "at 3° from a": 3.42, "along b": 3.54}, "birefringence_at_long_wavelengths": 1.019, "birefringence_at_589_nm": 0.637, "abbe_number": null, "onset_of_direct_absorption_at_1_per_μm_eV": 0.54, "onset_above_band_gap_eV": 0.0, "onset_of_direct_absorption_at_10_per_μm_eV": 2.41, "direct_absorption_at_589_nm_per_μm": 8.8, "efficiency_of_an_ideal_solar_cell_0.5_μm_thick_by_direct_absorption_percent": 16.0}, "ground_state": {"method": "r²SCAN+rVV10", "program": "dft", "energy_above_hull_meV_per_atom": 40, "magnetic_order": "antiferromagnetic"}, "notes_on_the_results": {"notes": ["Every transition is moved up by 0.05 eV, which makes the least direct gap 0.54 eV, as in HSE06. That is also its band gap, to within 0.02 eV.", "The transition across r²SCAN+rVV10's least direct gap is forbidden or nearly so: its Kane energy 2|p|²/m is under 0.01 eV. The first transition at that point whose mean Kane energy is 1 eV or more lies 1.92 eV higher.", "Some polarisation reaches 1 per μm at 0.54 eV, and at 1.47 eV all of them do, a spread of 0.94 eV. The first polarisation lies along b and the last nearly perpendicular to the ab plane, 90° apart.", "Up to 8 eV, the mean ε₂, smoothed by 0.1 eV, has peaks of 5.6 at 0.6 eV, 2.2 at 1.7 eV, 8.9 at 2.7 eV and 11 at 3.8 eV.", "Light of 589 nm lies above the direct gap, so the index there is the real part of a complex one, which we haven't tested and which can change fast with the wavelength. The mean index rises by 0.8690 from 656 to 486 nm, for an Abbe number of 2.6, which doesn't count, since the crystal absorbs at or near those wavelengths.", "Sunlight (AM1.5G) offers 65.6 mA/cm² above the band gap of 0.53 eV, of which a film 500 nm thick on a mirror, with no reflection at its front, absorbs 64.1. With only the radiative loss of a perfect absorber with that gap, a film's efficiency would be 16.0%.", "The remaining notes are on the crystal's structure and ground state.", "In r²SCAN+rVV10, a gap as narrow as this crystal's is often half the real one, or less."]}, "run_times": {"this_property": ["HSE06 single point with band energies, 3 runs (16 atoms, 12 k-points, spin-polarised): from 20 min to 21 min (both of those: bands at 8 k-points) on 32 vCPUs (Intel Xeon), summing to 62 min.", "PBEsol+U single point, with its SCF unconverged (16 atoms, 6 k-points, spin-polarised): 94 s on 4 vCPUs (Intel Xeon).", "PBEsol+U single point, 2 runs (16 atoms, 6 k-points, spin-polarised): 51 s to 6.2 min each on 4 vCPUs (Intel Xeon).", "PBEsol+U search for the lowest filling of the orbitals (16 atoms, 6 k-points, spin-polarised, light settings): 12 min on 4 vCPUs (Intel Xeon).", "r²SCAN+rVV10 single point with independent-particle optics, 2 runs (16 atoms, 60 k-points, spin-polarised): 2.0 min (1 k-point for the optics, 47 empty bands) and 51 min (131 empty bands, k·p interpolation between the k-points) on 16 vCPUs (Intel Xeon).", "Together these used 49 vCPU-hours."]}}